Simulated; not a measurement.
{"formula": "YSc3O6", "space_group": "Ia-3", "property": "point defect", "of": {"defect": "Y on Sc's site"}, "method": {"name": "DD-RSH-CAM supercell at one k-point, with the atoms relaxed from where r²SCAN left them after a search in PBEsol, and corrected for its size, with r²SCAN's changes of energy in a larger supercell of 160 atoms", "program": "VASP 6.6.1, with our DFT code for the band gap and the permittivities, and pydefect 0.10.1 for the correction", "known_error": "This sort of defect wasn't checked systematically, but donors' levels deeper than 0.1 eV were 0.4 eV from measured ones on average, and anion vacancies' 0.2 eV; those tests had no larger supercell and no relaxation in the hybrid."}, "notes": ["An electron that might trap itself beside it wasn't sought. This Y has no valence electron left to give once the defect's charge is 0, so at +2 the further holes are on the host's atoms. Only the nearest neighbours are listed, so longer bonds may be left out.", "In our tests on nine oxides of Zn, Cd or main-group metals, DD-RSH-CAM's gap was always wider than the measured one, by 0.7 eV on average. So this gap may be too wide, and levels may lie nearer one edge or both than is given.", "The remaining notes are on the crystal's structure and ground state.", "The gap in r²SCAN is typically 20 to 30% too narrow, by our tests."], "caution": "Some of these results are doubtful; see the notes after them.", "structure": {"cell": {"a": 10.032}, "sites": [["Y", "8a", 0, 0, 0], ["Sc", "24d", 0.2804, 0, 0.25], ["O", "48e", 0.1022, 0.1484, 0.6318]], "relaxed_in": "r²SCAN", "starting_structure": "an ordered model of a disordered alloy, made by putting other elements into a structure from the Materials Project or the Crystallography Open Database and relaxing it with the learned potential PET-OMat"}, "values": {"host_band_gap_eV": 7.06, "stable_charges": null, "transition_levels": [{"charges": "+2/+1", "above_valence_band_eV": null, "below_conduction_band_eV": null}, {"charges": "+1/0", "above_valence_band_eV": null, "below_conduction_band_eV": null}]}, "ground_state": {"method": "r²SCAN", "program": "our DFT code", "energy_above_hull_meV_per_atom": 33, "magnetic_order": "none"}, "notes_on_the_results": {"notes": ["Charges from +2 to −2 were calculated, in a supercell of 80 atoms whose images lie 10.0 Å apart. There, at one mean-value k-point, away from Γ, VASP relaxed 27 defect structures with PBEsol, and then, with r²SCAN, the best at each charge that the defect held. A relaxation stops, often at its first step in the second functional, once it is predicted to gain under 4 meV more in the first or 8 meV in the second, and that gain is counted. One that runs out of steps may have up to 50 meV left. The size correction (after Kumagai and Oba) uses a static permittivity of 17.1.", "VASP then relaxed the perfect cell and three of the defect's structures in DD-RSH-CAM, on the same lattice. The perfect cell's atoms moved by up to 0.02 Å, which gained 0.10 eV, and the defect's structures were given the same moves beforehand. The valence-band top is the perfect cell's highest level, moved by r²SCAN's step from its k-point to the true top. The gap of 7.06 eV is DD-RSH-CAM's by our DFT code on r²SCAN's structure, plus the 0.07 eV by which relaxing widened it at the cell's k-point. DD-RSH-CAM's share of exact exchange falls from 100% at short range to 24% at long range, which is the inverse of the crystal's electronic permittivity, and is half way between at 0.3 Å.", "The study in r²SCAN has these doubts. A hole traps itself beside it by 0.52 eV, and in the perfect crystal by 0.48 eV, so the defect hardly binds it, and the energy and levels at a charge of +1 aren't counted. The hybrid started only from its structures, so a level beside a charge of +1 isn't settled here either.", "With r²SCAN, VASP also relaxed the states that are stable or nearly so in a larger supercell, of 160 atoms whose images lie 14.2 Å apart, and corrected them likewise. That changed their energies by +0.06 eV at +2, 0.00 eV at +1 and −0.01 eV at 0. DD-RSH-CAM wasn't run in that cell, and its energies at those charges are given the same changes.", "As the Fermi level rises through the gap, the defect's charge seems to go from +2 to +1, then 0. (+2/+1) isn't settled, and came out 1.22 eV above the valence-band top and 5.84 eV below the conduction-band bottom. (+1/0) isn't settled, and came out 1.34 eV above the valence-band top and 5.73 eV below the conduction-band bottom. No negative state was found to be stable in the gap.", "Counting from the valence-band top, the study from r²SCAN's energies, in HSE06's gap of 5.4 eV, has (+1/0) at 0.52 eV. That puts (+1/0) 4.89 eV below HSE06's conduction-band bottom. That study's energy at a charge of +1 isn't plain r²SCAN's, whose self-interaction tends to spread a carrier. The trapped hole's energy is taken from its orbital, as calculated in the same structure without that carrier. Not all of that study's levels are settled.", "At a charge of 0, it has 6 O at 2.18 to 2.29 Å, where Sc had 6 O at 2.08 to 2.22 Å. At a charge of +1, with one unpaired electron and 73% of the atoms' spin on one O, it has 6 O at 2.16 to 2.35 Å, where Sc had 6 O at 2.08 to 2.22 Å. At a charge of +2, it has 6 O at 2.19 Å, where Sc had 6 O at 2.08 to 2.22 Å, and 2 O atoms have moved 0.8 Å off their sites, and two O have formed a bond of 1.46 Å.", "The defect's own relaxation in DD-RSH-CAM gained 0.09 eV at +2, 0.09 eV at +1 and 0.01 eV at 0. With self-interaction taken out, the study in r²SCAN traps a hole 0.52 eV from the valence-band top, at a charge of +1. Methods can differ by half an eV or more on such a carrier, even on one structure.", "The following capture's numbers are only for information, and aren't settled, since its level isn't. At a charge of +1 the defect can capture an electron from the conduction-band bottom, which frees 5.73 eV. The atoms then move, by 2.5 amu^½ Å in mass-weighted distance, and give 1.51 eV to phonons, so the emission peaks at 4.21 eV. Of that relaxation, 0.24 eV is the correction for the cell's size, mostly for the ions' polarisation beyond it. The motion and its forces are only those within the cell. By the forces that set off that motion, the phonons' mean energy is 55 meV, and so the Huang–Rhys factor is 27. That makes the band 0.68 eV wide at half its height in the cold, and 0.77 eV at 300 K. The two states' parabolas cross 2.9 eV up, which is the classical barrier to capture without light. Any error in DD-RSH-CAM's gap passes into these energies."]}, "run_times": {"this_property": ["Our DFT code, r²SCAN DFPT permittivity and Born charges with their ground state (40 atoms, 3×3×3 k-mesh, further k-points of its own for the field's response): 27 s on 16 vCPUs (AMD EPYC).", "Our DFT code, RPA@r²SCAN dielectric matrix at one q-point with its ground state (40 atoms, 1 k-point, 2,106 empty bands, 100 eV screening cutoff): 77 s on 16 vCPUs (AMD EPYC).", "Our DFT code, DD-RSH-CAM single point (40 atoms, 3×3×3 k-mesh): 69 s on 16 vCPUs (AMD EPYC).", "Our DFT code, DD-RSH-CAM's screened stand-in single point with band energies (40 atoms, 3×3×3 k-mesh, bands at 4 k-points): 5.2 min on 16 vCPUs (Intel Xeon).", "Our DFT code, r²SCAN single point (40 atoms, 3×3×3 k-mesh): 6 s on 16 vCPUs (AMD EPYC).", "Our DFT code, HSE06 single point with band energies (40 atoms, 3×3×3 k-mesh, bands at 4 k-points): 2.9 min on 16 vCPUs (AMD EPYC).", "Our DFT code, r²SCAN single point with band energies (40 atoms, 32 k-points, bands at 4 k-points): 40 s on 4 vCPUs (Intel Xeon Platinum 8259CL).", "Our DFT code, r²SCAN DFPT Γ-point phonons, permittivity and Born charges with their ground state (40 atoms, 3×3×3 k-mesh, further k-points of its own for the field's response): 1.7 min on 16 vCPUs (AMD EPYC).", "pydefect, finite-size charge corrections, 36 runs: 2 to 4 s each on 4 vCPUs (AMD EPYC), summing to 1.7 min.", "Its runs, timed or not, include those on the perfect crystal, and the semilocal search for the defect's structures."]}}